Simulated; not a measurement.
{"formula": "Sc4ZrIn3", "space_group": "I4/mmm", "property": "Bader charges", "method": {"name": "r²SCAN, with Bader's analysis of the density", "program": "our DFT code", "known_error": "In our tests on over 100 crystals, our DFT code's and VASP's mean charges of an element differed by 0.01 e in the median, and by about 0.3 e at most, in perchlorates, where our DFT code's match a calculation with all the electrons."}, "notes": ["Sites are numbered by element in the order of the structure's list, and are given only where an element's atoms differ by 0.05 e or more.", "A Bader charge is not an oxidation state: in a salt it's usually smaller, and in an alloy it also counts how the atoms share the space.", "Our own script averages the atoms' charges, and gives any maximum of the density on a bond between two like atoms of a non-metal or metalloid to those atoms.", "Electrons between the atoms, as in an electride, count as an atom's unless the density has a maximum there."], "values": {"mean_charges_e": {"Sc": 1.24, "Zr": -0.45, "In": -1.5}, "charges_of_unlike_sites_e": {"In1": -1.83, "In2": -1.33}, "mean_basin_volumes_Å3": {"Sc": 13.9, "Zr": 28.3, "In": 32.0}}, "structure": {"cell": {"a": 4.572, "c": 17.235}, "sites": [["Sc", "8g", 0, 0.5, 0.1273], ["Zr", "2a", 0, 0, 0], ["In", "2b", 0, 0, 0.5], ["In", "4e", 0, 0, 0.2502]], "relaxed_in": "r²SCAN", "starting_structure": "a calculated one from the Alexandria database"}, "ground_state": {"method": "r²SCAN", "program": "our DFT code", "energy_above_hull_meV_per_atom": 62, "magnetic_order": "none"}, "run_times": {"this_property": ["Our DFT code, r²SCAN single point with Bader charges (8 atoms, 512 k-points): 17 s on 4 vCPUs (Intel Xeon)."]}}